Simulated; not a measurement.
{"what": "Modifying a surface, as before an etch: added H, on bare NbN(100)", "coverage": "6 H atoms in the cell, which is 7.7 per nm², or 3/4 for each (1×1) cell of the unreconstructed face", "series": "The coverage changes, through 1, 2, 4, 6, 8, 12 and 16 in the cell.", "method": "Plane-wave PAW DFT in our DFT code, with a smooth cutoff centred on 570 eV, a shifted 4×4 mesh, a dipole correction, and Gaussian smearing of 0.2 eV, extrapolated to zero. Slabs and gases were relaxed in r²SCAN+rVV10. RPBE and rev-vdW-DF2 are single points on the r²SCAN+rVV10 structures and lattice, and of those only rev-vdW-DF2 has dispersion. The cell keeps the untreated lattice, so a modified layer can be strained. Energies have no zero-point, thermal or spin–orbit terms, and none is a barrier. Each slab's energy had a search for lower electronic states, spin-polarised ones included. Each gas is the lowest of a few shapes, in each functional's own lowest spin, which needn't be the measured ground state.", "starting_surface": "Nb₃₂N₃₂, over 77.5 Å². The slab was cut from the bulk crystal, with 4 atomic layers. The lowest 2 are held at the bulk's places.", "search": "Basin hopping with short anneals, on the learned potentials PET-MAD-XS and PET-MAD-S (1.6), which have no spin, tried 6,428 structures, with the added atoms on the surface, in its bonds and beneath it. From the lowest, 400 more were tried on another learned potential. The lowest structures on like materials and with other added elements were also tried here, first on a learned potential. The surface's own atoms could move, but none was added or lost. A structure didn't count if a molecule had come off (but for a hydride that hydrogen bonds hold), if two like added atoms had bonded, if one lay among the held atoms, or if it stood over 6 Å above the starting top. DFT calculated 20 of them and relaxed 14, with PET-MAD-S choosing the optimiser's steps. DFT ranked them without spin, apart from the few that had a search for lower states. The lowest in this cell needn't be the real surface's form, nor one that it can reach.", "known_errors": "This surface's values haven't been checked against measurements. On elemental metals, r²SCAN+rVV10 overbound 14 measured adatoms by a mean 12% of their bonds (0.41 eV), and RPBE erred by 5%. Against nine measured enthalpies of reactions among main-group gases, the bare electronic energies were off by a mean 2% (0.16 eV) in r²SCAN+rVV10, 8% in RPBE, 5% in rev-vdW-DF2 and 2% in HSE06. Against four of tungsten's fluorides, which also lack spin–orbit coupling, r²SCAN+rVV10 overbound by a mean 7% (0.9 eV). Removal energies haven't been checked against measurements, and aren't etch rates. They can jump by several eV between coverages, with how well the hole heals. Of about 1,600 whose remaining atoms another calculation also reached, a fifth were over 10% lower with the rest in its lowest known form. RPBE's removal energies can be far below the others'. In one test each on Si, TiN and HfO₂, relaxing the slabs in RPBE at its own volume raised them by 1, 5 and 19% (up to 0.65 eV), which closed under a fifth of that difference. A second search, twice as hard and from another seed, ended over 0.05 eV a cell above or below the first in 3 of 78 plain overlayers, and in 33 of 76 rebuilt layers. Those 33 differed by a median 3% of the mean reaction energy (0.04 eV), and four by over 10%. On the same structures and one k-point, VASP differed from our DFT code by a mean 0.7% in both 173 reaction energies (0.01 eV) and 100 removal energies (0.03 eV). Lower structures can still have been missed. A rebuilt layer's shift of levels depends on the structure that its search ended in, which all the methods share. In 76 such layers a second search moved it by a mean 22% (0.24 eV) in r²SCAN+rVV10, and by up to 2 eV, with a change of sign. It moved 78 plain overlayers' shifts by a mean 4%, and seven of those by 0.05 to 0.5 eV.", "lowest_structure_in_r²SCAN+rVV10": "Back bonds broken in the cell: 5. Added atoms that lie beneath a neighbour, other than H on N, O or a halogen: 0. New bonds among the surface's own atoms: 1 Nb–N. Formed, and still on the surface: 1 NH₃ (1 bonded to an atom of the surface).", "reaction_energies_eV (negative is downhill)": [{"reaction": "1/2 H₂(g) → H(surface)", "mean_from_the_starting_surface": {"r²SCAN+rVV10": -0.1, "RPBE": 0.03, "rev-vdW-DF2": -0.04}, "methods_on_its_sign": "too near zero to tell", "mean_from_4_to_6_in_the_cell": {"r²SCAN+rVV10": -0.17, "RPBE": -0.07, "rev-vdW-DF2": -0.13}}, {"reaction": "H(g) → H(surface)", "mean_from_the_starting_surface": {"r²SCAN+rVV10": -2.43, "RPBE": -2.26, "rev-vdW-DF2": -2.47}, "methods_on_its_sign": "they agree"}], "taking_off_an_atom": {"about": "The energy to take one atom of the surface into the gas, alone or with ligands from within 5 Å. PET-MAD-S ranked up to 12 unlike atoms that have enough within that reach, mostly with only their own and the nearest others, and DFT relaxed what the easiest of those left behind. That had no further search, so each value is an upper bound on its reaction's energy in this cell. A lone atom was taken from a modified site. Bonds and moves are net changes, since a like atom can drop into the hole. Only these products were tried.", "from_this_surface": [{"leaves_as": "NbH(g)", "its_unpaired_electrons_in_r²SCAN+rVV10": 4, "energy_eV": {"r²SCAN+rVV10": 8.08, "RPBE": 7.08, "rev-vdW-DF2": 8.59}, "methods_on_the_sign": "they agree", "bonds_cut": {"Nb–N": 4, "Nb–H": 1}, "its_ligands": "It had 1 of its 1 ligand already.", "atoms_tried": 7, "largest_move_of_the_rest_Å": 0.4}, {"leaves_as": "NH₃(g)", "its_unpaired_electrons_in_r²SCAN+rVV10": 0, "energy_eV": {"r²SCAN+rVV10": 1.46, "RPBE": 0.81, "rev-vdW-DF2": 1.37}, "methods_on_the_sign": "they agree", "bonds_cut": {"Nb–N": 1}, "its_ligands": "It had 3 of its 3 ligands already.", "atoms_tried": 7, "largest_move_of_the_rest_Å": 0.08}], "from_the_starting_surface": [{"leaves_as": "Nb(g)", "its_unpaired_electrons_in_r²SCAN+rVV10": 5, "energy_eV": {"r²SCAN+rVV10": 8.64, "RPBE": 7.92, "rev-vdW-DF2": 9.38}, "methods_on_the_sign": "they agree", "bonds_cut": {"Nb–N": 5}, "atoms_tried": 1, "largest_move_of_the_rest_Å": 0.2}]}, "the_modified_layer": {"about": "All in r²SCAN+rVV10, as means over each group. For the surface's own atoms, two numbers are the values before and after the modification. Bonds are judged by distance. A back bond joins two of the starting surface's atoms, other than H and terminal groups, and counts as broken once it's 25% longer or another atom has gone into it. ICOHP (more negative for a stronger covalent bond, and not a bond energy) and the bond order ICOBI come from our DFT code's own, still provisional projection, and compare only between bonds of the same elements. Bader's charges are left out where their basins are in doubt. Löwdin's depend on the projection, and show only trends.", "added_atoms": [{"atoms": "3 H, bonded to 1 N", "height_over_those_Å": 0.34, "Bader_charge_e": 0.4, "Löwdin_charge_e": 0.34, "H–N": {"length_Å": 1.02, "ICOHP_eV": -8.81, "ICOBI": 0.85}}, {"atoms": "1 H, bonded to 2 Nb", "height_over_those_Å": 1.24, "Bader_charge_e": -0.55, "Löwdin_charge_e": -0.28, "H–Nb": {"length_Å": 2.025, "ICOHP_eV": -2.08, "ICOBI": 0.36}}, {"atoms": "1 H, bonded to 4 Nb", "height_over_those_Å": 0.43, "Bader_charge_e": -0.64, "Löwdin_charge_e": -0.17, "H–Nb": {"length_Å": 2.135, "range_Å": [1.98, 2.41], "ICOHP_eV": -1.35, "ICOBI": 0.18}}, {"atoms": "1 H, bonded to 1 Nb", "height_over_those_Å": 1.84, "Bader_charge_e": -0.52, "Löwdin_charge_e": -0.33, "H–Nb": {"length_Å": 1.85, "ICOHP_eV": -3.47, "ICOBI": 0.65}}], "lowest_and_highest_added_atom_over_the_starting_top_Å": [-0.37, 2.57], "mean_distance_to_the_nearest_like_added_atom_Å": {"H": 1.79}, "the_surface's_atoms": [{"atoms": "1 lifted N, bonded to 3 H of the added atoms", "rise_Å": 2.06, "Bader_charge_e": [-1.72, -1.15], "change_of_Löwdin_charge_e": 0.12, "back_bonds_an_atom": {"before": 5.0, "kept": 0.0, "broken": 5.0, "new": {"Nb": 1.0}}}, {"atoms": "5 Nb, bonded to 1 H of the added atoms", "rise_Å": 0.03, "Bader_charge_e": [1.77, 1.66], "change_of_Löwdin_charge_e": -0.1, "back_bonds_an_atom": {"before": 5.2, "kept": 4.4, "broken": 0.8}, "kept_back_bonds": {"to": "N", "length_Å": [2.195, 2.195], "ICOHP_eV": [-3.62, -3.58], "ICOBI": [0.533, 0.521]}}, {"atoms": "1 Nb, bonded to 2 H of the added atoms", "rise_Å": 0.08, "Bader_charge_e": [1.81, 1.73], "change_of_Löwdin_charge_e": -0.05, "back_bonds_an_atom": {"before": 5.0, "kept": 4.0, "broken": 1.0}, "kept_back_bonds": {"to": "N", "length_Å": [2.18, 2.184], "ICOHP_eV": [-3.82, -3.8], "ICOBI": [0.584, 0.584]}}], "broken_back_bonds_in_the_cell": 5}, "levels_eV": {"work_function_before_and_after": {"r²SCAN+rVV10": [3.18, 3.0], "RPBE": [3.0, 2.85], "rev-vdW-DF2": [3.56, 3.31]}, "its_change": {"r²SCAN+rVV10": -0.18, "RPBE": -0.15, "rev-vdW-DF2": -0.25}}, "other_structures": {"others_that_r²SCAN+rVV10_relaxed_to_within_0.01_to_0.2_eV_a_cell": 6, "some_with_other_sites_or_bonds (which needn't be the next lowest)": [{"r²SCAN+rVV10_energy_above_this_one_eV_a_cell": 1.26, "added_atoms": "4 H bonded to 1 Nb; 2 H bonded to 1 N. Broken bonds of the surface's own: 0."}]}, "structure": {"about": "Relaxed in r²SCAN+rVV10, in Cartesian Å, and without its 32 deepest atoms.", "cell": [[8.805, 0.0, 0.0], [0.0, 8.805, 0.0], [0.0, 0.0, 26.0]], "added": ["H 8.15 8.42 11.33", "H 0.59 0.69 11.26", "H 0.87 7.90 10.91", "H 2.08 6.60 10.45", "H 3.61 1.45 9.76", "H 4.65 2.46 8.39"], "others": ["N 0.19 8.67 10.82", "N 0.07 2.22 8.85", "N 6.58 8.80 8.83", "N 2.25 4.35 8.79", "N 4.38 6.71 8.76", "N 6.63 4.41 8.74", "N 8.78 6.60 8.62", "Nb 2.22 6.50 8.61", "N 2.12 8.73 8.54", "Nb 8.72 0.07 8.54", "Nb 4.41 0.06 8.54", "Nb 2.21 2.21 8.50", "Nb 0.05 4.39 8.47", "Nb 6.56 6.59 8.47", "Nb 6.72 2.23 8.44", "Nb 4.45 4.51 8.42", "Nb 6.54 0.07 6.54", "Nb 2.06 4.53 6.51", "Nb 0.07 2.05 6.51", "Nb 4.48 6.51 6.51", "N 4.33 8.72 6.46", "Nb 0.14 6.45 6.45", "Nb 4.44 2.12 6.45", "Nb 6.47 4.49 6.44", "N 2.26 2.33 6.44", "Nb 2.09 0.11 6.43", "N 8.67 4.26 6.42", "N 6.71 6.68 6.41", "N 6.66 2.28 6.39", "N 8.72 8.65 6.38", "N 4.26 4.31 6.37", "N 2.30 6.72 6.37"]}, "run_times": ["r²SCAN+rVV10 relaxation of the starting surface in our DFT code, with other functionals' single points (64 atoms): 2,398 s on 16 vCPUs (Intel Xeon).", "r²SCAN+rVV10 relaxations of a gas in our DFT code, with other functionals' single points, 5 runs (1 to 4 atoms): 29 to 1,953 s each on 8 vCPUs (AMD EPYC, AMD EPYC 9755).", "relaxations with the treatment undone, on the learned potential PET-MAD-S (1.6): 39 s on 32 vCPUs (AMD EPYC 9755).", "r²SCAN+rVV10 relaxations of the surfaces that products leave behind, in our DFT code, with other functionals' single points, 3 runs (63 to 68 atoms): 1,122 to 2,773 s each on 32 vCPUs (AMD EPYC 9755, Intel Xeon 6975P-C).", "basin hopping on the learned potentials PET-MAD-XS and PET-MAD-S (1.6), 2 runs (70 atoms): 963 to 1,265 s each on 16 vCPUs (AMD EPYC, Intel Xeon).", "random changes to structures, with no calculation, 2 runs: 6 to 8 s each on 4 vCPUs (AMD EPYC).", "relaxations with a learned potential, and not DFT, 4 runs (70 atoms): 2 to 21 s each on one shared H100.", "r²SCAN+rVV10 relaxations of a coverage's candidates in our DFT code, with other functionals' single points (70 atoms): 7,143 s on 32 vCPUs (AMD EPYC 9755)."]}